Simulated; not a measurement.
{"material": "P6₃/mmc Zr(10-10) on I4₁md TaAs(101)", "family": "joints between two conductors", "design": {"substrate": "TaAs", "film": "Zr", "fit": 1}, "method": "One abrupt interface between two stoichiometric slabs in vacuum, at 0 K, with the film strained to the substrate. Indices are on the axes of each space group's standard setting. Each crystal was relaxed beforehand in r²SCAN+rVV10 in VASP. The learned potential PET-MAD ranked its faces and endings, and with D3 chose the arrangement, and but for magnetic metals and some other magnets set the film's thinning and inner displacements and each slab's far face, which DFT holds as they are. r²SCAN+rVV10 in our DFT code (PAW, 480 eV, dipole correction) relaxed up to 6 Å on each side of the interface, and the same atoms of each slab alone, for up to three pairs of endings. The values are those of the pair with the highest work of separation less the cost of its two cuts, which is the potential's less what the bare slabs gain in DFT.", "check_against_measurements": {"summary": "The works were compared with published values for 30 pairs. The 6 pairs of solid elements, whose values rest on estimated surface energies, were 0.27 J/m² off (root mean square), but the 24 of a metal on a carbide, nitride or boride, mostly measured as liquid drops and then raised by 28% (the median by which the solid metals' calculated surface energies exceed their liquids' measured surface tensions), were 1.3 J/m² too high on average, and their differences hardly beat predicting none (1.15 against 1.26 J/m²). The work functions of 41 faces, nearly all of elements, were 0.31 eV off, and 0.11 eV too low on average. Works between other compounds, and the distance, are unchecked. About a fifth of the library was added after this comparison: most of its magnets, ordered alloys and semimetals, every crystal of over 24 atoms, and those with Pr, Nd or a noble gas.", "properties": {"work of separation": {"bar": "missed, with an error in a change of 1.18 J/m², against a bar of 0.45 and 1.44 for predicting no change", "least_change_taken_as_resolved": "1.45 J/m²"}, "contact potential": {"bar": "missed, with an error in a change of 0.41 eV, against a bar of 0.30 and 0.82 for predicting no change", "least_change_taken_as_resolved": "0.45 eV"}}}, "warnings": ["Nothing tests how far the two crystals would react in time, or whether this interface could be grown. Other faces, endings or oxygen contents can give very different values."], "caution": "Some of these results are doubtful; see the notes after them.", "substrate": {"formula": "TaAs", "space_group": "I4_1md", "lattice_lengths_A": [3.437, 3.437, 11.67], "face": "(101)", "cells_in_the_ending": 1, "outer_planes_before_relaxing": "As, Ta at 0.6 Å, Ta at 1.4 Å, As at 2.5 Å", "on_the_relaxed_bare_face": "each element's outermost atom lies at a depth of 0.0 Å for As and 0.7 Å for Ta", "bare_work_function_eV": 4.66}, "film": {"formula": "Zr", "space_group": "P6_3/mmc", "lattice_lengths_A": [3.236, 3.236, 5.14], "face": "(10-10)", "cells_in_the_ending": 1, "outer_planes_before_relaxing": "Zr, Zr at 0.9 Å, Zr at 2.8 Å", "note": "The lattice lengths are the unstrained crystal's, and the bare levels the strained film's.", "bare_work_function_eV": 3.68}, "fit": "4 cells of Zr(10-10) on 3 of TaAs(101), with [1-210] along [1-1-1], in 62.7 Å² and 88 atoms; the film is strained by −1.1% and −4.7% in the plane and +3.0% along its normal", "values": {"work_of_separation_J_per_m2": 3.66, "shortest_distance_across_A": 2.58, "contact_potential_eV": -0.98}, "standard_errors": {}, "definitions": {"work_of_separation_J_per_m2": "The energy to part the interface into two relaxed slabs, with the film still strained.", "shortest_distance_across_A": "The shortest distance between an atom of the substrate and one of the film.", "contact_potential_eV": "The film's work function less the substrate's, on the bare faces that join."}, "search": ["the learned potential PET-MAD, with D3's dispersion, relaxed 32 placings of 2 pairs of endings, and has a work of separation of 3.85 J/m² for this one", "TaAs ends, before relaxing and in one cell of its face, in As, Ta at 0.6 Å, Ta at 1.4 Å, As at 2.5 Å", "Zr ends, before relaxing and in one cell of its face, in Zr, Zr at 0.9 Å, Zr at 2.8 Å"], "other_endings": ["in the same DFT with TaAs ending in As, As at 0.8 Å, Ta at 1.4 Å, Ta at 2.2 Å, which ranks 0.21 J/m² behind: contact potential −1.78 eV and work of separation 3.56 J/m², with a bare work function of 5.46 eV for TaAs and Zr–As nearest across (its joined cell's furthest atom, of Zr, moved 0.72 Å)"], "bonding": "shortest distance across 2.58 Å (Zr–As, the film's atom first); contacts within 1.17 times their covalent radii and 0.7 Å of both atoms' shortest: Zr–As 15.9 per nm² at 2.58–3.00 Å, Zr–Ta 14.3 per nm² at 2.79–3.48 Å", "structure": {"cell_A": [[1.719, 6.083, 0.0], [-10.312, 0.0, 0.0], [0.0, 0.0, 40.32]], "symbols": "As Ta Ta As As Ta Ta As As Ta Ta As As Ta Ta As As Ta Ta As As Ta Ta As As Ta Ta As As Ta Ta As As Ta Ta As As Ta Ta As As Ta Ta As As Ta Ta As Zr Zr Zr Zr Zr Zr Zr Zr Zr Zr Zr Zr Zr Zr Zr Zr Zr Zr Zr Zr Zr Zr Zr Zr Zr Zr Zr Zr Zr Zr Zr Zr Zr Zr Zr Zr Zr Zr Zr Zr", "substrate_atoms": 48, "positions_from_the_learned_potential_A": [[-5.18, 1.95, 6.98], [-6.87, 5.92, 8.28], [-6.88, 2.36, 8.95], [-5.15, 4.31, 9.46], [-5.16, 1.04, 10.44], [-6.88, 4.73, 11.46], [-6.87, 1.46, 12.31], [-5.16, 3.33, 12.84], [-5.16, 0.05, 13.67], [-6.87, 3.74, 14.75], [-6.86, 0.51, 15.56], [-5.15, 2.38, 16.16], [-6.85, 5.18, 16.88], [-6.83, 2.89, 18.11], [-5.23, 5.31, 18.9], [-5.25, 1.17, 19.2], [-1.74, 1.95, 6.98], [-3.44, 5.92, 8.28], [-3.44, 2.36, 8.95], [-1.72, 4.31, 9.46], [-1.72, 1.04, 10.44], [-3.44, 4.73, 11.46], [-3.44, 1.46, 12.31], [-1.72, 3.33, 12.84], [-1.72, 0.05, 13.67], [-3.44, 3.75, 14.76], [-3.45, 0.5, 15.57], [-1.73, 2.37, 16.17], [-3.44, 5.16, 16.96], [-3.43, 2.84, 18.13], [-1.64, 5.41, 18.89], [-1.77, 1.34, 19.53], [-8.62, 1.95, 6.98], [0.0, 5.92, 8.28], [-0.0, 2.36, 8.95], [-8.59, 4.31, 9.46], [-8.59, 1.04, 10.44], [-0.0, 4.73, 11.46], [0.0, 1.46, 12.31], [-8.59, 3.33, 12.84], [-8.59, 0.05, 13.67], [-0.01, 3.74, 14.75], [-0.0, 0.51, 15.59], [-8.59, 2.39, 16.18], [-0.03, 5.15, 16.91], [-0.05, 2.82, 18.15], [-8.61, 5.62, 18.71], [-8.48, 1.35, 19.25], [-2.27, 0.02, 33.34], [-4.21, 2.3, 32.27], [-1.85, 1.55, 30.53], [-3.78, 3.83, 29.43], [-2.28, 0.03, 27.65], [-4.21, 2.31, 26.58], [-1.79, 1.56, 24.62], [-3.73, 3.85, 23.84], [-0.55, 6.03, 21.91], [-4.04, 2.35, 21.16], [-6.14, 4.58, 33.34], [-9.79, 0.78, 32.27], [-7.43, 0.03, 30.53], [-9.37, 2.31, 29.43], [-6.14, 4.59, 27.65], [-9.8, 0.79, 26.58], [-7.46, 0.06, 24.63], [-9.34, 2.42, 23.68], [-6.18, 4.48, 21.8], [-9.86, 0.77, 21.37], [-1.42, 3.06, 33.34], [-3.35, 5.34, 32.27], [-0.99, 4.59, 30.53], [-4.64, 0.79, 29.43], [-1.42, 3.07, 27.65], [-3.35, 5.35, 26.58], [-1.01, 4.62, 24.79], [-4.66, 0.84, 23.82], [-1.33, 3.2, 21.58], [-3.38, 5.32, 21.19], [-7.0, 1.54, 33.34], [-8.94, 3.82, 32.27], [-6.57, 3.07, 30.53], [-8.51, 5.35, 29.43], [-7.0, 1.55, 27.65], [-8.94, 3.83, 26.58], [-6.55, 3.08, 24.73], [-8.52, 5.26, 23.83], [-6.93, 1.5, 21.6], [-8.87, 3.72, 20.7]], "relaxed_positions_A": [[-5.18, 1.95, 6.98], [-6.87, 5.92, 8.28], [-6.88, 2.36, 8.95], [-5.15, 4.31, 9.46], [-5.16, 1.04, 10.44], [-6.88, 4.73, 11.46], [-6.87, 1.46, 12.31], [-5.16, 3.33, 12.84], [-5.16, 0.05, 13.67], [-6.88, 3.76, 14.76], [-6.87, 0.48, 15.58], [-5.16, 2.36, 16.16], [-6.87, 5.17, 16.92], [-6.83, 2.87, 18.12], [-5.24, 5.39, 18.87], [-5.24, 1.19, 19.24], [-1.74, 1.95, 6.98], [-3.44, 5.92, 8.28], [-3.44, 2.36, 8.95], [-1.72, 4.31, 9.46], [-1.72, 1.04, 10.44], [-3.44, 4.73, 11.46], [-3.44, 1.46, 12.31], [-1.72, 3.33, 12.84], [-1.72, 0.05, 13.67], [-3.43, 3.76, 14.78], [-3.45, 0.48, 15.59], [-1.72, 2.35, 16.19], [-3.42, 5.14, 16.99], [-3.44, 2.8, 18.1], [-1.61, 5.47, 18.9], [-1.77, 1.41, 19.56], [-8.62, 1.95, 6.98], [0.0, 5.92, 8.28], [-0.0, 2.36, 8.95], [-8.59, 4.31, 9.46], [-8.59, 1.04, 10.44], [-0.0, 4.73, 11.46], [0.0, 1.46, 12.31], [-8.59, 3.33, 12.84], [-8.59, 0.05, 13.67], [-0.0, 3.75, 14.77], [0.0, 0.5, 15.59], [-8.59, 2.38, 16.19], [-0.01, 5.15, 16.94], [-0.03, 2.82, 18.15], [-8.61, 5.65, 18.77], [-8.5, 1.38, 19.31], [-2.26, 0.08, 33.39], [-4.2, 2.36, 32.33], [-1.83, 1.61, 30.58], [-3.77, 3.89, 29.48], [-2.26, 0.09, 27.71], [-4.2, 2.37, 26.63], [-1.76, 1.61, 24.68], [-3.76, 3.9, 23.87], [-0.58, 6.09, 21.93], [-4.08, 2.5, 21.13], [-6.13, 4.65, 33.39], [-9.78, 0.84, 32.33], [-7.42, 0.09, 30.58], [-9.36, 2.37, 29.48], [-6.13, 4.65, 27.71], [-9.79, 0.85, 26.63], [-7.47, 0.09, 24.67], [-9.3, 2.46, 23.71], [-6.21, 4.54, 21.78], [-9.88, 0.81, 21.44], [-1.4, 3.13, 33.39], [-3.34, 5.4, 32.33], [-0.98, 4.66, 30.58], [-4.63, 0.85, 29.48], [-1.4, 3.13, 27.71], [-3.34, 5.41, 26.63], [-1.0, 4.67, 24.82], [-4.64, 0.9, 23.9], [-1.33, 3.2, 21.7], [-3.37, 5.39, 21.23], [-6.99, 1.61, 33.39], [-8.92, 3.88, 32.33], [-6.56, 3.13, 30.58], [-8.5, 5.42, 29.48], [-6.99, 1.61, 27.71], [-8.93, 3.89, 26.63], [-6.56, 3.13, 24.76], [-8.54, 5.28, 23.84], [-6.9, 1.55, 21.6], [-8.91, 3.73, 20.78]], "largest_force_eV_per_A": 0.056}, "notes_on_the_results": {"warnings": ["TaAs has few states at its Fermi level, which its faces, strain or doping can therefore move, and it's calculated without spin–orbit coupling."]}, "run_times": ["structure search with the learned potential PET-MAD and D3 (88 atoms): 141 s on 16 vCPUs (AMD EPYC).", "r²SCAN+rVV10 relaxation of a slab in our DFT code, 5 runs (40 to 88 atoms): 80 to 345 s each on 16 vCPUs (Intel Xeon).", "r²SCAN+rVV10 single point of a slab in our DFT code, 2 runs (88 atoms): 252 to 310 s each on 60 vCPUs (AMD EPYC, Intel Xeon).", "r²SCAN+rVV10 single point of a slab in our DFT code, 3 runs (40 to 48 atoms): 92 to 369 s each on 16 vCPUs (Intel Xeon)."]}